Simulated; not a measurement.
{"formula": "VAu4", "space_group": "I4/m", "property": "electric field gradients and quadrupole couplings", "method": {"name": "r²SCAN", "program": "dft", "known_error": "These runs use the DFT code's usual PAW data, as the ground state did."}, "notes": ["The gradients are for atoms at rest. Vzz is the tensor's principal value of largest size. A coupling is the size of eQVzz/h, for the isotope's tabulated quadrupole moment Q (Stone, IAEA, INDC(NDS)-0833, 2021).", "Spin–orbit coupling is left out, which can move the gradients at and beside Au. In our tests it moved some heavy elements' by next to nothing, and Bi's in Bi₂Se₃ by over half.", "The remaining notes are on the crystal's structure and ground state.", "r²SCAN can give a metal moments that are too large, or that the real one lacks, and can choose the wrong order."], "caution": "Some of these results are doubtful; see the notes after them.", "structure": {"cell": {"a": 6.528, "c": 3.997}, "sites": [["V", "2a", 0, 0, 0], ["Au", "8h", 0.2052, 0.3971, 0]], "relaxed_in": "r²SCAN", "starting_structure": "a calculated one from the Materials Project"}, "values": {"sites": {"V": {"Vzz_1e21_V_per_m2": 0.94, "asymmetry": 0.45, "isotope": "51V", "quadrupole_coupling_size_MHz": 1.18, "highest_NQR_line_MHz": 0.248}, "Au": {"Vzz_1e21_V_per_m2": -4.32, "asymmetry": 0.06, "isotope": "197Au", "quadrupole_coupling_size_MHz": 57.1, "highest_NQR_line_MHz": 28.6}}}, "ground_state": {"method": "r²SCAN", "program": "dft", "energy_above_hull_meV_per_atom": 17, "magnetic_order": "antiferromagnetic"}, "notes_on_the_results": {"notes": ["Among the atoms of Au, Vzz lies along 2 different directions.", "By Löwdin's projections in the DFT code, Au's d orbitals hold 9.72 electrons, and dxy + dx²−y² − (dxz + dyz)/2 − dz² is 0.00, with z along the axis of Vzz. These counts move charge from anions to cations, so they compare only between sites with like neighbours, and to about 0.03 electron. A positive imbalance makes Vzz more positive, but uneven p orbitals, which aren't counted, often outweigh it.", "The gradient at Au is less sure than the known error says. Those of linear gold(I) were 11 to 38% too small, and those of square-planar gold(III) up to 1.9 mm/s off, most of all where the measured one is near zero.", "At V, a coarser mesh of k-points may change the gradient by up to a quarter, or by 0.04 × 10²¹ V/m² where it is small.", "The gradients are those of the magnetic state, whose order, uneven filling of the orbitals or slight distortion can give a site a gradient or an asymmetry that the structure's symmetry forbids. Where it makes a site's atoms differ, the largest is given. Vzz runs from −4.32 to −4.04 at Au. An NQR line leaves out the hyperfine field of that order, which would split it.", "The remaining notes are on the crystal's structure and ground state.", "In its magnetic order, a distortion strains the crystal by up to 0.4%, which is averaged out in the structure that is given."]}, "run_times": {"this_property": ["r²SCAN single point with electric field gradients (10 atoms, 2,816 k-points, spin-polarised): 98 s on 60 vCPUs (Intel Xeon).", "r²SCAN single point with electric field gradients on a coarser k-mesh as a check (10 atoms, 1,260 k-points, spin-polarised): 96 s on 16 vCPUs (Intel Xeon).", "r²SCAN single point (10 atoms, 630 k-points, spin-polarised): 5.0 min on 16 vCPUs (Intel Xeon).", "Together these used 3.4 vCPU-hours."]}}